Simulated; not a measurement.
{"formula": "PdAuSe4", "space_group": "C2/m", "property": "optical response and colour of a metal", "method": {"name": "r²SCAN", "program": "dft", "known_error": "In our tests on 21 metals, its reflectance near 633 nm missed the measured one by 4 percentage points in the median, but by 19 to 28 in copper, TiN and AuAl₂, and in an earlier test by 38 in VN."}, "notes": ["The spectrum is that of independent particles, without local fields or spin–orbit coupling. The free electrons' damping isn't calculated, but taken as 0.1 eV. The transitions between bands are smeared by 0.1 eV, and their lifetimes, which would smooth peaks and dips, are left out.", "A reflectance is a flat surface's at normal incidence, and the colour is that of its mirror reflection in daylight. They and ε are means over polarisations. The film is free-standing and has that mean ε, and the sunlight is AM1.5G. The sphere is far smaller than the wavelength, and a value for a range is a mean over photon energy.", "The lowest plasmon is taken as the first energy at which ε₁ rises through zero with an ε₂ under 2, or under 5 if that zero is sharp. The strongest peak of energy loss can lie far higher. Over 8 eV ε₁ often grazes zero, so the plasmon can be many eV wide, and another zero could have counted. Its energy hasn't been tested against measurement."], "caution": "The crystal's structure or ground state is in some doubt; see the notes after the results.", "structure": {"cell": {"a": 11.923, "b": 3.801, "c": 6.709, "beta": 124.31}, "sites": [["Pd", "2a", 0, 0, 0], ["Au", "2d", 0, 0.5, 0.5], ["Se", "4i", 0.1526, 0, 0.8489], ["Se", "4i", 0.3754, 0, 0.7019]], "relaxed_in": "r²SCAN", "starting_structure": "a calculated one from the Alexandria database"}, "values": {"unscreened_plasma_energy_of_free_electrons_eV": 4.91, "least_unscreened_plasma_energy_over_polarisations_eV": 3.04, "polarisation_of_plasmon_and_onset": "in the direction in which the crystal conducts best", "lowest_plasmon_eV": 18.42, "interband_onset_eV": null, "reflectance_percent": {"450 nm": 69, "550 nm": 72, "633 nm": 72, "650 nm": 72}, "permittivity_at_633_nm": {"ε1": -14, "ε2": 20}, "interband_ε2": {"0.5 eV": 78, "0.75 eV": 74, "1 eV": 59, "1.25 eV": 41, "1.5 eV": 30, "2 eV": 19, "3 eV": 7.8, "5 eV": 3.1}, "plasmonic_quality_−ε1/ε2_at_633_nm": 0.7, "colour_CIELAB": {"L*": 88, "a*": -1, "b*": 2, "C*": 2}, "sunlight_absorbed_by_an_opaque_piece_percent": 28, "daylight_through_a_10_nm_film_percent": 22, "width_of_hyperbolic_range_eV": 0.0, "absorption_of_a_small_sphere_in_water_um2_per_um3": {"400 to 700 nm": 14, "700 to 1350 nm": 2.8}, "mean_interband_ε2_from_800_to_2500_nm": 56}, "ground_state": {"method": "r²SCAN", "program": "dft", "energy_above_hull_meV_per_atom": 70, "magnetic_order": "none"}, "notes_on_the_results": {"notes": ["The free electrons' plasma energy is 4.91 eV (5.7 at 52° from c, 5.5 along b and 3.0 at 18° from a). The plasmon is given for light polarised in the direction in which the crystal conducts best. That polarisation's ε₁ first rises through zero at 6.78 eV, but with an ε₂ of 2.5 that is too damped to count as a plasmon. With such a loss a zero counts only if its width is under a fifth of its energy, and this one's width is 3.17 eV. The lowest zero that is sharp, or has little loss, is the plasmon at 18.42 eV.", "Up to 8 eV, the mean ε₂ of the transitions between bands has a local peak of 4.1 at 5.8 eV. For light polarised in the direction in which the crystal conducts best, the ε₂ of the transitions between bands is already over 1 at 0.3 eV, the lowest energy that is looked at, so no onset is given. A clear window, in which it stays under 1 just above the plasmon, is looked for only where the plasmon lies under 5 eV.", "At 633 nm, by axis, ε is −23 + 17i at 54° from c, −23 + 16i along b and 3.7 + 27i at 20° from a. Depending on the polarisation, the reflectance runs from 57 to 80%, a contrast of 24 points by the unrounded values.", "Between 0.5 and 5 eV, a small sphere of it in water absorbs with its most prominent peak at 4.92 eV, where its cross-section for each volume is 132 μm² per μm³ and ε is −2.4 + 2.2i for the polarisation that absorbs most. The sphere's plasmon needs ε₁ near −3.5 and a small ε₂.", "From 4.44 eV to 7.26 eV, ε₁ is negative for one polarisation and positive for another, and that is the widest of several such stretches. But to count as hyperbolic it has to be larger in size than ε₂ in both, and no such range is 0.05 eV wide. Within that stretch it comes nearest at 5.20 eV, where ε is −2.2 + 2.7i at 49° from a and 2.8 + 5.0i at 14° from c.", "The remaining notes are on the crystal's structure and ground state.", "Another structure of this formula, one built by analogy with a form of PdAuTe₄, in space group P2/m, lies 66 meV per atom below the crystal."]}, "run_times": {"this_property": ["r²SCAN single point with independent-particle optics (6 atoms, 540 k-points, 270-point k-mesh for the optics, 94 bands, k·p interpolation between the k-points): 75 s on 4 vCPUs (Intel Xeon)."]}}